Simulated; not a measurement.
{"formula": "Cd8Te7Se", "space_group": "F-43m", "property": "electronic permittivity and Born charges", "method": {"name": "HSE06 perturbation theory, with the ions held, on the structure from r²SCAN+rVV10", "program": "dft", "known_error": "In our tests of HSE06 on 19 crystals without moments, the electronic permittivity was typically 2% from the measured one, and at worst 35% too low."}, "notes": ["Those differ slightly, which adds to the error of any difference between the runs, and can by itself fail a check.", "The structure's stability wasn't tested in HSE06.", "The values leave out spin–orbit coupling.", "The remaining notes are on the crystal's structure and ground state.", "Without spin–orbit coupling, a narrow gap in r²SCAN+rVV10 of a compound of Sb, Te, Hg or Tl can be too wide as well as too narrow.", "With spin–orbit coupling a gap in r²SCAN+rVV10 is usually too narrow, so it needn't be nearer the real one than the gap without."], "caution": "Some of these results are doubtful; see the notes after them.", "values": {"electronic_permittivity": null, "refractive_index": null, "principal_refractive_indices": null, "birefringence": null, "reflectance_below_the_gap": null, "electronic_polarisability_Å3_per_formula_unit": null, "electronic_permittivity_tensor": null, "born_charges_e": null}, "structure": {"cell": {"a": 12.931}, "sites": [["Cd", "16e", 0.1254, 0.1254, 0.1254], ["Cd", "16e", 0.6201, 0.6201, 0.6201], ["Te", "4a", 0, 0, 0], ["Te", "24g", 0.5011, 0.25, 0.25], ["Se", "4b", 0.5, 0.5, 0.5]], "relaxed_in": "r²SCAN+rVV10", "starting_structure": "an ordered model of a disordered alloy, made by putting other elements into a structure from the Materials Project or the Crystallography Open Database and relaxing it with the learned potential PET-OMat"}, "ground_state": {"method": "r²SCAN+rVV10", "program": "dft", "energy_above_hull_meV_per_atom": 7, "magnetic_order": "none"}, "notes_on_the_results": {"notes": ["The numbers that follow are only as calculated, and are too unsure to count as results. The response to a field didn't converge with the k-points of our usual mesh, and no finer one was run.", "Electronic permittivity ε∞, with the ions held: 6.63. Well below the gap and above the vibrations, the mean gives a refractive index of 2.574.", "Born charges in e, as means over directions: Cd1 +2.17, Cd2 +2.26, Te1 −2.19, Te2 −2.17, Se −2.52.", "Where the gap without exact exchange is narrow or closed, as it is here, HSE06's electronic permittivity can be far off.", "The remaining notes are on the crystal's structure and ground state.", "The ground state's band edges weren't searched for again with spin–orbit coupling, so its gap with that may be too wide."]}, "run_times": {"this_property": ["HSE06 single point (16 atoms, 16 k-points): 32 s on 16 vCPUs (AMD EPYC).", "HSE06 DFPT permittivity and Born charges with their ground state (16 atoms, 16 k-points): 5.0 min on 32 vCPUs (AMD EPYC).", "r²SCAN DFPT permittivity and Born charges with their ground state (16 atoms, 16 k-points): 4.1 min on 16 vCPUs (Intel Xeon).", "r²SCAN DFPT permittivity and Born charges with their ground state (16 atoms, 4×4×4 k-mesh, 6×6×6 k-mesh for the density and further k-points of its own for the field's response): 2.7 min on 16 vCPUs (AMD EPYC).", "Together these used 4.6 vCPU-hours."]}}